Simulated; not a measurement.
{"formula": "HfO2", "space_group": "P4_2/nmc", "property": "Seebeck coefficient against doping and temperature", "of": {"carriers": "holes"}, "method": {"name": "Boltzmann equation at a constant relaxation time, on HSE06's bands with spin–orbit coupling, as our own script fitted them to its levels and r²SCAN's", "program": "The DFT code and BoltzTraP2 26.3.1", "known_error": "In our only tests with gaps over 1 eV in r²SCAN, on three oxides and TiCoSb, whose gaps reach 2.2 eV, it fell short of all 14 measured coefficients, typically by a third."}, "notes": ["BoltzTraP2 interpolated the bands from 294 k-points that symmetry leaves distinct, and misses further points near the edges by about 2 meV.", "Each mass is that of one parabolic band with as many holes and the same conductivity or Seebeck coefficient.", "The values without an axis are for grains of all orientations side by side.", "While one sign of carrier conducts, the coefficient depends on how the relaxation time changes with energy, and not on its length. The second set of values has scattering in proportion to the density of states, which in doped crystals missed measurements by more, nearly always falling short, and sometimes had the wrong sign.", "Doping only moves the Fermi level in the static crystal's bands, which is crude at 10²¹ per cm³. Phonon drag and polarons are left out, and whether the crystal can be so doped or so heated isn't calculated.", "The remaining notes are on the crystal's structure and ground state.", "The gap in r²SCAN is typically 20 to 30% too narrow, by our tests."], "caution": "Some of these results are doubtful; see the notes after them.", "structure": {"origin_choice": 2, "cell": {"a": 3.577, "c": 5.202}, "sites": [["Hf", "2a", 0.75, 0.25, 0.75], ["O", "4d", 0.25, 0.25, 0.0539]], "relaxed_in": "r²SCAN", "starting_structure": "a calculated one from the Materials Project"}, "values": {"net_doping_per_cm3": [1e+18, 1e+19, 1e+20, 1e+21], "seebeck_coefficient_microvolt_per_K": {"300 K": [755, 558, 364, 190], "600 K": [860, 662, 464, 270], "900 K": [907, 708, 510, 314]}, "seebeck_coefficient_with_scattering_by_density_of_states_microvolt_per_K": {"300 K": [619, 422, 232, 100], "600 K": [776, 578, 382, 206], "900 K": [854, 656, 459, 270]}, "seebeck_coefficient_by_axis_microvolt_per_K": {"a": {"300 K": [733, 535, 342, 174], "600 K": [846, 647, 450, 258], "900 K": [896, 697, 499, 303]}, "c": {"300 K": [822, 624, 425, 225], "600 K": [886, 688, 489, 291], "900 K": [924, 726, 527, 329]}}, "conductivity_over_relaxation_time_1e18_per_ohm_m_s": {"300 K": [0.016, 0.16, 1.6, 15], "600 K": [0.013, 0.13, 1.3, 13], "900 K": [0.012, 0.12, 1.2, 12]}, "conductivity_over_relaxation_time_by_axis_1e18_per_ohm_m_s": {"a": {"300 K": [0.018, 0.18, 1.8, 15], "600 K": [0.013, 0.13, 1.3, 12], "900 K": [0.011, 0.11, 1.1, 11]}, "c": {"300 K": [0.012, 0.12, 1.3, 14], "600 K": [0.014, 0.14, 1.4, 15], "900 K": [0.015, 0.15, 1.5, 15]}}, "fermi_level_below_the_valence_band_top_eV": {"300 K": [-0.15, -0.09, -0.03, 0.05], "600 K": [-0.37, -0.25, -0.13, -0.01], "900 K": [-0.62, -0.44, -0.26, -0.07]}, "conductivity_mass_in_electron_masses": {"300 K": [1.7, 1.7, 1.8, 1.9], "600 K": [2.1, 2.1, 2.1, 2.2], "900 K": [2.3, 2.3, 2.3, 2.3]}, "seebeck_mass_in_electron_masses": {"300 K": [7.6, 7.6, 7.8, 8.8], "600 K": [8.5, 8.6, 8.6, 8.6], "900 K": [8.2, 8.2, 8.2, 8.2]}, "highest_power_factor_over_relaxation_time_1e10_W_per_m_K2_s": {"300 K": 54, "600 K": 95, "900 K": 120}, "doping_at_that_power_factor_per_cm3": {"300 K": 1e+21, "600 K": 1e+21, "900 K": 1e+21}, "seebeck_coefficient_at_that_power_factor_microvolt_per_K": {"300 K": 190, "600 K": 270, "900 K": 314}, "gap_of_these_bands_eV": 6.37}, "ground_state": {"method": "r²SCAN", "program": "dft", "energy_above_hull_meV_per_atom": 48, "magnetic_order": "none"}, "notes_on_the_results": {"notes": ["The bands are r²SCAN's, corrected by a fit to HSE06's own levels at 63 k-points. Near the edges the fit misses a point that is left out of it by about 5 meV, on average.", "The bands have a gap of 6.37 eV, against a gap of 5.27 eV in r²SCAN with spin–orbit coupling.", "Within 0.3 eV of their top, the valence bands have maxima at Z (one valley, shared by 2 bands), at a point near k = (0.21, 0.21, 0) (4 valleys, 0.04 eV lower), at A (one valley, shared by 2 bands, 0.04 eV lower), at a point near k = (0.1, 0.1, 0) (4 valleys, 0.14 eV lower) and further off at other points. Here k is in the reciprocal axes of the conventional cell. Valleys with a barrier of under 15 meV between them count as one.", "The highest power factor is sought among the dopings of 10¹⁷ to 10²¹ per cm³ that give the coefficient the carriers' own sign, and leave the Fermi level within 0.5 eV of the gap. At 300, 600 and 900 K it is still rising at one of those limits.", "The remaining notes are on the crystal's structure and ground state.", "The crystal lies 48 meV per atom above another structure of this formula, a measured one (COD 1528988) in space group P2_1/c."]}, "run_times": {"this_property": ["r²SCAN+SOC single point with band energies, 3 runs (6 atoms, 150 k-points): from 28 s (bands at 15 k-points) to 50 s (bands at 49 k-points) on 4 vCPUs, summing to 2.1 min.", "r²SCAN+SOC single point with band energies, 2 runs (6 atoms, 150 k-points): 15 s (bands at 113 k-points) and 17 s (bands at 112 k-points) on 16 vCPUs (AMD EPYC).", "Gaussian-process model of a hybrid's correction to the bands, 3 runs: 2 to 3 s each on 4 vCPUs (AMD EPYC), summing to 7 s.", "HSE06+SOC single point with band energies, 2 runs (6 atoms, 64 k-points, light settings): 3.3 min (bands at 20 k-points) and 4.8 min (bands at 28 k-points) on 16 vCPUs (AMD EPYC).", "BoltzTraP2, band interpolation and Boltzmann transport (6 atoms, 10 bands, 294 irreducible k-points): 13 s on 4 vCPUs (AMD EPYC).", "BoltzTraP2, band interpolation and search for valleys (6 atoms, 10 bands, 294 irreducible k-points): 7 s on 4 vCPUs (AMD EPYC).", "Together these used 2.5 vCPU-hours."]}}